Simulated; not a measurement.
{"formula": "AcSnRuO6", "space_group": "P-31c", "property": "electric field gradients and quadrupole couplings", "method": {"name": "r²SCAN", "program": "dft", "known_error": "In our tests on 74 crystals, none a known magnet or with a U, 83 quadrupole couplings lay typically 10% from the measured ones, but small ones can be far off, and in four salts with nearly degenerate d orbitals Fe's Mössbauer splittings were mostly 1.6 to 3 times too large."}, "notes": ["The gradients are for atoms at rest. Vzz is the tensor's principal value of largest size. A coupling is the size of eQVzz/h, for the isotope's tabulated quadrupole moment Q (Stone, IAEA, INDC(NDS)-0833, 2021).", "Spin–orbit coupling is left out, which can move the gradients at and beside Sn. In our tests it moved some heavy elements' by next to nothing, and Bi's in Bi₂Se₃ by over half.", "We haven't compared a gradient at Ac with measurement, so the known error doesn't cover it.", "The gradients are those of the magnetic state, whose order, uneven filling of the orbitals or slight distortion can give a site a gradient or an asymmetry that the structure's symmetry forbids. Where it makes a site's atoms differ, the largest is given. An NQR line leaves out the hyperfine field of that order, which would split it.", "The remaining notes are on the crystal's structure and ground state.", "The magnetic orders were compared without spin–orbit coupling, which is strong on Ru, and can change which is lowest.", "r²SCAN can choose the wrong magnetic order, or give one to a crystal that really has none."], "caution": "Some of these results are doubtful; see the notes after them.", "values": {"sites": {"Ac": {"Vzz_1e21_V_per_m2": -18.4, "asymmetry": 0.01}, "Sn": {"Vzz_1e21_V_per_m2": 4.05, "asymmetry": 0.06}, "Ru": {"Vzz_1e21_V_per_m2": 0.85, "asymmetry": 0.3, "isotope": "101Ru", "quadrupole_coupling_size_MHz": 9.5, "highest_NQR_line_MHz": 2.8}, "O": {"Vzz_1e21_V_per_m2": 5.62, "asymmetry": 0.83, "isotope": "17O", "quadrupole_coupling_size_MHz": 3.48, "highest_NQR_line_MHz": 0.947}}}, "structure": {"cell": {"a": 5.326, "c": 10.699}, "sites": [["Ac", "2b", 0, 0, 0], ["Sn", "2c", "1/3", "2/3", 0.25], ["Ru", "2d", "2/3", "1/3", 0.25], ["O", "12i", 0.0153, 0.3817, 0.6464]], "relaxed_in": "r²SCAN", "starting_structure": "a calculated one from the Alexandria database"}, "ground_state": {"method": "r²SCAN", "program": "dft", "energy_above_hull_meV_per_atom": 0, "magnetic_order": "antiferromagnetic"}, "notes_on_the_results": {"notes": ["By Löwdin's projections, O's p orbital along the axis of Vzz holds 1.56 electrons, and the two across it 1.69 each on average. These counts move charge from anions to cations, so they compare only between sites with like neighbours, and to about 0.03 electron. In our tests an imbalance of under 0.2 electron followed the gradient poorly.", "Where the asymmetry is near 1, Vzz's sign and axis say little.", "The remaining notes are on the crystal's structure and ground state.", "Without a U, the gap in r²SCAN of a compound with moments on an open d shell can be several times too narrow."]}, "run_times": {"this_property": ["r²SCAN single point with electric field gradients (36 atoms, 96 k-points, spin-polarised): 2.0 min on 16 vCPUs (Intel Xeon).", "r²SCAN single point (36 atoms, 96 k-points, spin-polarised): 3.6 min on 16 vCPUs (Intel Xeon).", "Together these used 91 vCPU-minutes."]}}